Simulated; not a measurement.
{"formula": "MgNiRhO4", "space_group": "Imma", "property": "orbital make-up of the electronic states", "method": {"name": "r²SCAN+U (U = 2.4 eV on Ni), with Löwdin's projections of the states", "program": "our DFT code", "known_error": "In our tests on eleven compounds of Cr to Ni, VASP's U, which acts on other orbitals than our DFT code's, gave the d states 1 to 9 points more of the valence edge, in one made the lowest empty state another band's, and moved the d states' centre up by up to 0.4 eV and the anion's p down by up to 0.6 in the five where those were compared, while another choice of orbitals often changes a share by 10 to 60% of itself."}, "notes": ["Our DFT code projects the states on free atoms' orbitals, made orthogonal by Löwdin's method, and our own script averages over energy, so counts and shares are approximate.", "A shell's centre is the mean energy of the middle 80% of its filled states, over all its element's atoms, and its marks are the means around their 10% and 90% points. Its count includes its share of the bonds, so a formally empty shell has one too.", "What a shell has below the lowest energy that is counted, as in the 2s bands of N, O and F, is left out, so its count can be short.", "Energies are from the Fermi level, and states are counted down to −12 eV. A shell may have gaps between its marks, so its centre is a mean and needn't be a level. Weight in a distant band can pull a mark far out, and the centre too.", "The U lowers the filled states of the shell that it acts on and raises the empty ones, so these figures depend on its size.", "Densities of states are of both spins, and are converged to about 5%, except beside narrow peaks and in dips. Those at the Fermi level are averaged over about 0.1 eV, so beside a steep edge they take in its tail.", "The rest of the states lies in shells that aren't named, such as most elements' outer s, or in no orbital, as between the atoms. Most metals' empty p shells aren't projected on, so their neighbours' counts and shares take in part of that weight.", "The remaining notes are on the crystal's structure and ground state.", "r²SCAN+U can choose the wrong magnetic order, or give one to a crystal that really has none."], "caution": "The crystal's structure or ground state is in some doubt; see the notes after the results.", "values": {"filled_shells": {"Ni 3d": {"electrons_per_atom": 8.2, "centre_eV": -3.23, "lower_mark_eV": -5.9, "upper_mark_eV": -1.5}, "Rh 4d": {"electrons_per_atom": 7.0, "centre_eV": -3.04, "lower_mark_eV": -6.4, "upper_mark_eV": -0.4}, "O 2p": {"electrons_per_atom": 5.1, "centre_eV": -3.99, "lower_mark_eV": -6.3, "upper_mark_eV": -1.3}}, "states_at_the_fermi_level_per_eV_per_atom": 0.42, "mean_states_per_eV_per_atom_in_ranges_from_the_fermi_level": {"−1.5 to 0 eV": 0.62, "−0.3 to 0 eV": 0.35, "0 to 0.3 eV": 0.32, "0 to 1.5 eV": 0.095}, "shares_at_the_fermi_level_percent": {"Rh 4d": 52, "O 2p": 39, "Ni 3d": 6, "the rest": 3}, "states_at_the_fermi_level_per_eV_per_atom_of_its_element": {"Ni 3d": 0.17, "Rh 4d": 1.53, "O 2p": 0.28}}, "structure": {"cell": {"a": 5.875, "b": 6.025, "c": 8.495}, "sites": [["Mg", "4e", 0, 0.25, 0.6358], ["Ni", "4c", 0.25, 0.25, 0.25], ["Rh", "4a", 0, 0, 0], ["O", "8h", 0, 0.0217, 0.2328], ["O", "8i", 0.2294, 0.25, 0.0028]], "relaxed_in": "r²SCAN+U (U = 2.4 eV on Ni)", "starting_structure": "a calculated one from the Alexandria database"}, "ground_state": {"method": "r²SCAN+U", "program": "our DFT code", "energy_above_hull_meV_per_atom": 50, "magnetic_order": "ferrimagnetic"}, "notes_on_the_results": {"notes": ["Within 1.5 eV of the Fermi level the density of states, per eV and atom and averaged over about 0.1 eV, is highest (0.93) at −0.85 eV. It stays above half of that from −1.43 to −0.38 eV. Within 1.5 eV of the Fermi level it is lowest (0.000) at +1.30 eV.", "The remaining notes are on the crystal's structure and ground state.", "The electrons with a U may settle in several states, and this is the lowest that a search found in this cell.", "The crystal comes out as a metal with its U, which suits insulators: a U favours moments, and an order of charges or orbitals that would open a gap can be missed.", "The ground state leaves out spin–orbit coupling, which is strong on Rh, and can change or remove the moments, and with them the order and any gap."]}, "run_times": {"this_property": ["Our DFT code, r²SCAN+U single point with density of states (14 atoms, 9×9×9 k-mesh, 16×16×16 k-mesh for the density of states, spin-polarised): 1.8 min on 16 vCPUs (AMD EPYC)."]}}